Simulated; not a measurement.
{"formula": "HfZr2Au", "space_group": "P4/mmm", "property": "optical response and colour of a metal", "method": {"name": "r²SCAN", "program": "dft", "known_error": "In our tests on 21 metals, its reflectance near 633 nm missed the measured one by 4 percentage points in the median, but by 19 to 28 in copper, TiN and AuAl₂, and in an earlier test by 38 in VN."}, "notes": ["The spectrum is that of independent particles, without local fields or spin–orbit coupling. The free electrons' damping isn't calculated, but taken as 0.1 eV. The transitions between bands are smeared by 0.1 eV, and their lifetimes, which would smooth peaks and dips, are left out.", "A reflectance is a flat surface's at normal incidence, and the colour is that of its mirror reflection in daylight. They and ε are means over polarisations. The film is free-standing and has that mean ε, and the sunlight is AM1.5G. The sphere is far smaller than the wavelength, and a value for a range is a mean over photon energy.", "r²SCAN puts the filled d bands of Au too high, so any transitions from them begin too low, in a true metal by some tenths of an eV.", "The lowest plasmon is taken as the first energy at which ε₁ rises through zero with an ε₂ under 2, or under 5 if that zero is sharp. The strongest peak of energy loss can lie far higher. Over 8 eV ε₁ often grazes zero, so the plasmon can be many eV wide, and another zero could have counted. Its energy hasn't been tested against measurement."], "structure": {"cell": {"a": 3.213, "c": 8.246}, "sites": [["Hf", "1a", 0, 0, 0], ["Zr", "2h", 0.5, 0.5, 0.2644], ["Au", "1b", 0, 0, 0.5]], "relaxed_in": "r²SCAN", "starting_structure": "a calculated one from the Alexandria database"}, "values": {"unscreened_plasma_energy_of_free_electrons_eV": 3.37, "least_unscreened_plasma_energy_over_polarisations_eV": 2.92, "polarisation_of_plasmon_and_onset": "across c", "lowest_plasmon_eV": 15.25, "interband_onset_eV": null, "reflectance_percent": {"450 nm": 53, "550 nm": 65, "633 nm": 65, "650 nm": 64}, "permittivity_at_633_nm": {"ε1": -6.4, "ε2": 31}, "interband_ε2": {"0.5 eV": 67, "0.75 eV": 50, "1 eV": 34, "1.25 eV": 39, "1.5 eV": 38, "2 eV": 30, "3 eV": 12, "5 eV": 8.1}, "plasmonic_quality_−ε1/ε2_at_633_nm": 0.2, "colour_CIELAB": {"L*": 84, "a*": -3, "b*": 10, "C*": 10}, "sunlight_absorbed_by_an_opaque_piece_percent": 38, "daylight_through_a_10_nm_film_percent": 19, "width_of_hyperbolic_range_eV": 0.0, "absorption_of_a_small_sphere_in_water_um2_per_um3": {"400 to 700 nm": 16, "700 to 1350 nm": 3.8}, "mean_interband_ε2_from_800_to_2500_nm": 44}, "ground_state": {"method": "r²SCAN", "program": "dft", "energy_above_hull_meV_per_atom": 36, "magnetic_order": "none"}, "notes_on_the_results": {"notes": ["The free electrons' plasma energy is 3.37 eV (3.6 across c and 2.9 along c). The plasmon is given for light polarised across c, where the crystal conducts best. That polarisation's ε₁ first rises through zero at 0.91 eV, but with an ε₂ of 34 that is too damped to count as a plasmon. The lowest zero that is sharp, or has little loss, is the plasmon at 15.25 eV.", "For light polarised across c, the ε₂ of the transitions between bands is already over 1 at 0.3 eV, the lowest energy that is looked at, so no onset is given. A clear window, in which it stays under 1 just above the plasmon, is looked for only where the plasmon lies under 5 eV.", "At 633 nm, depending on the polarisation, it reflects 63% across c and 68% along c, a contrast of 5 points.", "Between 0.5 and 5 eV, a small sphere of it in water absorbs with its most prominent peak at 4.76 eV, where its cross-section for each volume is 64 μm² per μm³ and ε is −1.6 + 6.4i for the polarisation that absorbs most. The sphere's plasmon needs ε₁ near −3.5 and a small ε₂.", "From 4.03 eV to 4.90 eV, ε₁ is negative for one polarisation and positive for another, and that is the widest of several such stretches. But to count as hyperbolic it has to be larger in size than ε₂ in both, and no such range is 0.05 eV wide. Within that stretch it comes nearest at 4.36 eV, where ε is −2.9 + 7.1i across c and 1.5 + 7.5i along c."]}, "run_times": {"this_property": ["r²SCAN single point with independent-particle optics (4 atoms, 726 k-points, 363-point k-mesh for the optics, 76 bands, k·p interpolation between the k-points): 29 s on 4 vCPUs (AMD EPYC)."]}}